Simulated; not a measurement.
{"film": "amorphous In–Ga–Zn oxide (In:Ga:Zn = 2:1:2)", "defect": "two added H, from a split H₂", "method": "Plane-wave PAW DFT in VASP 6.6.1, with the potentials In_d, Ga_d_GW, Zn, O and H, at 450 eV, in a periodic amorphous cell of about 72 metal atoms, made self-consistent at the one k-point (¼, ¼, ¼). Each run begins with a rough one in PBEsol, which in a charged cell gives a BRMIX warning, as it starts from neutral atoms. Every run is a single point at a structure that r²SCAN relaxed in our DFT code, in a cell that a learned potential had quenched. A defect's structure is a minimum from a search about one site. It needn't be the lowest there, nor its charge the stable one. The cell has one defect for about 100 O, and a uniform background cancels any charge. Its O are matched to the perfect film's by the least movement, which also names any vacant site, and a distance from the defect is from the nearest of that site and its H. r²SCAN and LAK are meta-GGAs, and HSE06 is a screened hybrid. A quadrupole coupling, as NMR sees it, is C_Q = eQV_zz/h, where V_zz is the largest principal value in size of the electric field gradient at the nucleus, with the atoms at rest and no spin. η is that tensor's asymmetry, from 0 to 1, and near 1 the sign of C_Q means little. Q is 2.85783 for ²H, −25.58 for ¹⁷O, 772 for ¹¹⁵In, 107 for ⁷¹Ga and 122 for ⁶⁷Zn, in mb (Pyykkö, Mol. Phys. 116, 1328, 2018), the last good to 8%. The cores are frozen, so their polarisation is left out. The atoms described are any H, any hydroxyl's O, the nearest metal to any H on metal and, where electrons are trapped, the nearby metal or pair of metals whose spheres gain most s electrons in r²SCAN. Beside an H, those must also match the metals that hold the electrons in our DFT code. If that leaves no O or no metal, the most changed one is added, which is that within 4 Å whose 1s level the defect moves most, up or down. In, Ga and Zn count as bonded to O within 2.65, 2.35 and 2.5 Å, and to H within 2.45, 2.2 and 2.25, and H to O within 1.3.", "film's_making": "The film is modelled by 7 cubic, periodic and stoichiometric cells of 161 atoms, with no surface and no hydrogen of their own. A learned potential cooled each from a melt, at 10 K/ps from 1,900 to 700 K, at no pressure. 1 more of this film's cells was dropped for beginning to crystallise. r²SCAN relaxed the cells to zero pressure, though a cube keeps a shear stress of about 1 GPa, and aged them: it put a vacancy (neutral, and +2) or a proton at each O, or a hydride beside each metal atom, relaxed, undid that and relaxed again, and kept any form that was over 0.04 eV lower with no O–O or metal–metal bond. A wider search can still find lower ones. A sputtered or ALD film isn't made so, and its structure may differ.", "known_errors": "Against PySCF's r²SCAN with all electrons in 11 small molecules, the gradients at In, Ga and Zn were on average 10 to 12% too small with the usual potentials, and 2 to 4% with semicore ones, which free the next s and p shells. With either they were about 4% too small at O, and 3% too large at H. In four cells of amorphous InGaZnO₄, semicore potentials raised In's by 10%, Ga's by 9% and Zn's by 4%. No value here is corrected for that. In five defects' cells with the usual potentials, a cutoff of 600 eV or four k-points moved an element's in r²SCAN by under 1% on average. No larger cell was tried, and no second code has repeated a film.", "lab_check": "Against seven measured couplings of Zn, Ga and O in crystalline oxides and hydroxides, r²SCAN's median miss was 20%, which misses our bar of 15%, LAK's 20% and HSE06's 18%. r²SCAN's were 20 to 26% too small at three Ga, 43% at the one Zn, and up to 17% too large at three O. With semicore potentials, which we tried afterwards, its median miss was 18%. We found none at In or H, or in a film.", "series": "Quadrupole couplings: split H₂ molecules in amorphous In–Ga–Zn oxide (In:Ga:Zn = 2:1:2)", "cell": {"name": "cell 6, site 149", "atoms_with_no_defect": "In28 Ga14 Zn28 O91", "side_Å": 12.82, "film's_density_g/cm³": 6.03}, "charge": "0", "hydrogen_is": "one H on metal and a hydroxyl", "atoms_within_4_Å_of_the_defect_or_described_below,_by_their_numbers_in_this_cell,_xyz_in_Å": "H 161: 0.00 0.00 0.00; H 162: 1.45 -0.24 0.83; O 115: -0.69 -0.21 -0.66; Zn 49: 2.72 0.43 1.49; In 18: -1.35 -2.29 -0.23; O 143: 3.25 1.34 -0.45; In 21: -0.21 0.12 -2.74; Zn 43: -2.38 1.40 -0.63; O 75: 1.39 -3.05 1.39; O 158: 3.95 -1.07 2.12; O 78: 1.47 1.37 3.30; O 74: -1.73 2.22 1.03; O 149: -2.23 -1.51 1.37; In 15: 3.07 -0.12 -1.84; Ga 31: 2.99 -2.67 2.13; Zn 42: 1.74 -3.23 -0.49; O 146: 1.62 1.21 -2.59; O 98: 2.49 -2.03 -1.77; O 100: 4.00 1.93 2.00; O 94: 0.01 3.34 -1.35; O 114: -2.19 0.84 -2.73; Zn 47: 2.28 2.89 2.45; O 80: -0.24 -1.89 -3.18; O 81: -0.10 -3.76 -0.94; O 124: -3.88 -0.01 -0.66; In 9: -0.45 3.87 0.62; In 14: 2.14 3.12 -1.19", "nuclei": [{"nucleus": "²H of atom 161", "is": "a hydroxyl's H", "neighbours_(and_how_many_O_each_metal_has)": "nearest O at 0.981 and 2.99 Å; its O has In at 2.16 Å (5 O), In at 2.22 Å (5 O), Zn at 2.33 Å (5 O); H at 1.68 Å", "C_Q_MHz": {"r²SCAN": 0.255, "LAK": 0.254, "HSE06": 0.257}, "η": {"r²SCAN": 0.04, "LAK": 0.04, "HSE06": 0.04}}, {"nucleus": "²H of atom 162", "is": "an H on metal", "neighbours_(and_how_many_O_each_metal_has)": "Zn at 1.58 Å (4 O); nearest O at 2.61 and 2.72 Å; H at 1.68 Å", "C_Q_MHz": {"r²SCAN": 0.068, "LAK": 0.07, "HSE06": 0.069}, "η": {"r²SCAN": 0.03, "LAK": 0.03, "HSE06": 0.03}}, {"nucleus": "¹⁷O of atom 115", "is": "a hydroxyl's O", "neighbours_(and_how_many_O_each_metal_has)": "In at 2.16 Å (5 O), In at 2.22 Å (5 O), Zn at 2.33 Å (5 O); H at 0.981 Å", "from_the_defect_Å": 0.98, "in_the_perfect_film": "Zn at 2.01 Å (5 O), In at 2.06 Å (5 O), In at 2.06 Å (4 O)", "moved_from_there_Å": 0.33, "in_the_perfect_film_in_r²SCAN": {"C_Q_MHz": 3.74, "η": 0.61}, "C_Q_MHz": {"r²SCAN": -5.45, "LAK": -5.59, "HSE06": -5.47}, "η": {"r²SCAN": 0.54, "LAK": 0.49, "HSE06": 0.57}}, {"nucleus": "⁶⁷Zn of atom 49", "is": "the nearest metal to an H on metal", "neighbours": "O at 2.03, 2.04, 2.21 and 2.40 Å; H at 1.58 Å; nearest metal Zn at 2.68 Å", "from_the_defect_Å": 1.58, "in_the_perfect_film": "O at 1.91, 2.00, 2.03 and 2.08 Å; nearest metal Zn at 2.60 Å", "moved_from_there_Å": 0.28, "in_the_perfect_film_in_r²SCAN": {"C_Q_MHz": 18.4, "η": 0.77}, "C_Q_MHz": {"r²SCAN": -30.7, "LAK": -31.1, "HSE06": -32.5}, "η": {"r²SCAN": 0.64, "LAK": 0.65, "HSE06": 0.61}}], "other_atoms_within_4_Å": {"columns": "the atom (and its neighbours), its distance from the defect in Å, C_Q in MHz in the perfect film in r²SCAN, the same here in r²SCAN, LAK and HSE06, and η here in r²SCAN", "rows": ["In 18 (5 O, was 4 O) 2.67 243 -407 -403 -431 0.33", "O 143 (In3Zn) 2.72 2.18 -2.87 -2.74 -3.05 0.77", "In 21 (5 O) 2.75 -253 80 79 87 0.61", "Zn 43 (5 O) 2.83 25.7 20.3 20.8 20.6 0.78", "O 75 (GaZn2) 2.87 4.16 4.60 4.25 4.78 0.35", "O 158 (InGaZn2, was GaZn2) 2.94 3.74 -2.29 -2.19 -2.38 0.57", "O 78 (InZn3) 2.96 3.26 -3.31 -3.15 -3.49 0.97", "O 74 (InGaZn) 2.99 4.52 4.77 4.39 4.99 0.54", "O 149 (In2Zn) 3.02 4.26 -2.99 -2.70 -3.16 0.91", "In 15 (4 O) 3.13 -245 -291 -288 -311 0.41", "Ga 31 (4 O) 3.16 15.5 18.0 18.1 -18.9 0.99", "Zn 42 (4 O) 3.29 -17.5 -18.9 -19.1 -19.9 0.47", "O 146 (In3Zn) 3.29 2.53 2.61 2.43 2.79 0.75", "O 98 (In2Zn) 3.33 6.02 5.85 5.41 6.13 0.68", "O 100 (InZn3) 3.55 2.87 3.09 2.94 3.21 0.47", "O 94 (In3) 3.60 2.95 3.07 2.82 3.27 0.02", "O 114 (In3Zn) 3.60 4.76 3.11 2.94 3.29 0.28", "Zn 47 (4 O) 3.62 -18.7 -20.0 -20.3 -21.1 0.30", "O 80 (In2Zn) 3.71 4.82 4.76 4.37 -5.04 0.98", "O 81 (In3Zn) 3.87 -1.85 2.20 2.11 2.24 0.54", "O 124 (InGaZn2) 3.94 3.23 2.86 2.68 3.02 0.92", "In 9 (6 O) 3.95 159 169 167 177 0.73", "In 14 (6 O) 3.96 -143 -166 -163 -177 0.24"]}, "run_times": ["r²SCAN ground state, with core levels and field gradients, in VASP, 2 runs (161 to 163 atoms): 481 to 557 s each on 16 vCPUs (Intel Xeon).", "LAK ground state, with core levels and field gradients, in VASP (163 atoms): 579 s on 16 vCPUs (AMD EPYC).", "HSE06 ground state, with core levels and field gradients, in VASP (163 atoms): 2,677 s on 16 vCPUs (Intel Xeon)."]}